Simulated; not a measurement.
{"material": "amorphous B₃₆Ge₃₄Si₃₀ oxide", "nominal_atomic_percent": {"B": 12.77, "Ge": 12.06, "O": 64.54, "Si": 10.64}, "how_its_cells_were_made": "The learned potential PET-MAD-S 1.6 cooled 6 melts of about 100 atoms (starting temperature 4000 to 4400 K) at 110 to 120 K/ps, with its pressure corrected to DFT's, to 45% of their starting temperature, and then to 300 K in a few ps. VASP, in r²SCAN+rVV10 without spin, then relaxed each glass's atoms and volume at 0 K. Springs kept the hot anions from pairing. So fast a quench leaves more disorder than a real glass has, and the composition may really crystallise or unmix.", "cell": "Number 3 of 6. One cell's values scatter about the glass's.", "atoms_in_the_cell": {"B": 12, "Ge": 12, "O": 64, "Si": 11}, "structure": {"method": "A learned potential's quench, last relaxed in r²SCAN+rVV10 by our DFT code.", "cubic_cell_side_angstrom": 11.467, "positions_angstrom": {"B": [[10.13, 10.94, 2.78], [4.8, 4.39, 1.82], [0.23, 3.02, 6.94], [5.85, 2.5, 3.07], [1.3, 7.17, 8.55], [0.09, 8.27, 1.16], [7.83, 3.26, 10.04], [4.01, 0.14, 8.5], [0.36, 0.55, 4.42], [2.71, 5.1, 0.9], [2.87, 6.66, 6.64], [7.83, 6.02, 6.5]], "Ge": [[2.69, 10.94, 6.14], [5.47, 8.86, 4.17], [10.42, 5.15, 5.64], [8.06, 3.16, 1.5], [0.15, 4.51, 1.16], [2.56, 2.45, 8.47], [7.87, 7.8, 10.74], [3.12, 5.31, 9.66], [5.47, 7.3, 7.23], [7.63, 7.08, 4.09], [5.98, 5.09, 10.65], [10.54, 2.95, 3.54]], "O": [[5.68, 1.71, 4.17], [7.23, 10.06, 8.05], [7.24, 5.85, 5.25], [1.39, 8.25, 3.79], [2.99, 6.79, 5.29], [8.68, 3.16, 8.98], [6.76, 9.14, 10.49], [2.62, 9.23, 5.93], [1.66, 6.92, 7.25], [2.99, 4.13, 8.41], [11.29, 6.3, 4.67], [2.92, 11.0, 7.88], [10.87, 10.05, 10.44], [2.94, 4.45, 11.18], [1.39, 2.31, 7.18], [8.39, 7.5, 0.93], [6.56, 3.7, 9.79], [9.62, 4.0, 4.58], [7.01, 6.47, 7.51], [7.86, 4.87, 1.85], [4.0, 6.35, 7.37], [0.54, 0.64, 0.27], [5.64, 4.39, 0.75], [1.82, 1.95, 9.95], [9.27, 8.07, 9.73], [3.84, 8.78, 3.61], [0.11, 3.3, 11.39], [9.49, 2.42, 2.25], [1.3, 0.08, 5.28], [10.15, 5.4, 0.96], [10.01, 10.86, 1.42], [11.33, 11.29, 3.36], [11.05, 7.67, 2.28], [4.15, 0.19, 5.54], [6.75, 0.41, 6.2], [5.04, 3.59, 2.91], [4.71, 5.97, 9.88], [1.92, 6.57, 9.62], [5.23, 8.4, 8.54], [10.66, 1.53, 9.67], [5.45, 8.35, 5.85], [6.82, 2.16, 2.17], [6.27, 7.65, 3.18], [6.02, 10.51, 4.06], [9.06, 10.56, 3.55], [0.37, 3.78, 2.73], [9.18, 5.82, 6.7], [4.05, 1.52, 8.46], [10.48, 2.48, 7.23], [0.7, 9.51, 1.17], [8.66, 0.76, 8.08], [10.55, 8.8, 4.76], [7.32, 6.17, 10.45], [11.28, 7.68, 11.42], [5.01, 10.93, 9.17], [3.66, 5.15, 1.87], [8.31, 2.89, 11.27], [9.07, 10.54, 6.19], [0.28, 4.31, 6.45], [9.03, 6.61, 3.22], [11.33, 1.82, 4.61], [0.26, 8.03, 8.8], [1.47, 5.64, 1.14], [8.0, 8.53, 5.0]], "Si": [[11.29, 10.67, 0.43], [0.39, 1.88, 10.7], [11.36, 7.71, 3.88], [2.71, 8.26, 4.64], [7.91, 11.19, 7.12], [9.18, 9.63, 4.87], [8.9, 6.12, 1.66], [5.66, 0.33, 4.99], [6.05, 9.67, 9.09], [9.64, 1.96, 8.5], [10.8, 8.46, 10.07]]}}, "density": {"method": "The volume that VASP's r²SCAN+rVV10 gave after the learned potential's quench.", "known_error": "It was 4% from the measured density (root mean square) in 45 oxide glasses and dense films.", "g_per_cm3": 2.57}, "thermal_conductivity": {"method": "Calculated by the harmonic theory of Allen and Feldman, in r²SCAN+rVV10 without spin, by our plane-wave PAW DFT code. That relaxed the cell's atoms again at its volume, to 0.003 eV/Å, and found its force constants by perturbation theory, at 500 eV and Γ. They were interpolated to 4×4×4 wavevectors, with the long-ranged forces of the Born charges. A mode's diffusivity sums its couplings to the others by the heat flux, and we gave that sum's delta function a Gaussian's standard deviation of 1.6 meV, which is four spacings of the lower half of the modes. The modes have Bose–Einstein statistics, and the structure is frozen at every temperature. Anharmonicity, the long free paths of sound waves, any electrons' heat and a film's interfaces are left out.", "known_error": "It usually reads low, and it failed its check on films. For about 55 bulk oxide glasses at room temperature, it gave a median 0.8 of the measured value, and 0.65 to 1.1 for eight in ten. About a quarter of those were measured as diffusivities, which we multiplied by our own heat capacities. For 19 oxide and nitride films the median was 0.8 too, but that range was 0.5 to 1.6, and it predicted the changes between one laboratory's films no better than assuming none. In–Zn and In–Ga–Zn oxides read 0.45 to 0.75, and no oxide of Hf or Zr could be checked. Other temperatures are nearly unchecked, and the cold values can be much lower still, as Si₃N₄'s was at 100 K.", "at_300_k_w_per_m_k": 0.537, "along_x_y_and_z_at_300_k_w_per_m_k": [0.61, 0.496, 0.505], "by_temperature_w_per_m_k": {"100 K": 0.323, "150 K": 0.413, "200 K": 0.468, "250 K": 0.507, "300 K": 0.537, "400 K": 0.582, "500 K": 0.613, "600 K": 0.635}}, "dielectric_response": {"method": "Perturbation theory in r²SCAN+rVV10 by our DFT code, on a shifted 2×2×2 mesh, with the ions' part from the harmonic modes at Γ. One soft mode can dominate that part in a cell.", "known_error": "These weren't themselves checked against measurements. In 356 oxide cells both constants were a median 2% above those of a method in VASP, whose static constant erred by about 25% against measured oxides. That one was 1.6 to 1.8 times too high for five of nine films with much La or Zr, and only 0.4 to 0.6 of the four highest measured constants, those of Nb₂O₅, SrTa₂O₆, LaLuO₃ and a bismuth borate.", "electronic_dielectric_constant": 2.24, "static_dielectric_constant": 4.25, "mean_born_charges_e": {"B": 2.25, "Ge": 3.19, "O": -1.59, "Si": 3.29}}, "run_times": ["r²SCAN+rVV10 relaxation, perturbation theory with a field and Allen–Feldman sums in our DFT code (99 atoms): 514 s on 16 vCPUs (AMD EPYC)."]}